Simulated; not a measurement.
{"formula": "Fe14RhIr", "space_group": "P4/mmm", "property": "plasma frequency and Fermi velocity", "method": {"name": "r²SCAN", "program": "The DFT code and BoltzTraP2 26.3.1", "known_error": "In our tests on 28 metals, its plasma frequencies missed the measured ones by 13% in the median and were mostly too high, most of all in the magnets Fe and FeSn, at 1.7 and 2.6 times the measured."}, "notes": ["BoltzTraP2 interpolated the bands from 252 irreducible k-points. The sums over the Fermi surface are at 300 K, without spin–orbit coupling. The plasma frequency is Drude's, unscreened. All electrons are taken to have one mean free path λ, which isn't calculated. Correlations that make electrons heavier are left out.", "These are the figures of the magnetic order that is given, and can change much with that order.", "The remaining notes are on the crystal's structure and ground state.", "r²SCAN puts the magnetic metals Cr, Fe and Co too low in energy beside many of their compounds, so one that has been made can seem unstable, most of all where that element is among its competing phases.", "The magnetic orders were compared without spin–orbit coupling, which is strong on Rh and Ir, and can change which is lowest.", "r²SCAN can give a metal moments that are too large, or that the real one lacks, and can choose the wrong order."], "structure": {"cell": {"a": 5.793, "c": 5.807}, "sites": [["Fe", "1a", 0, 0, 0], ["Fe", "1c", 0.5, 0.5, 0], ["Fe", "2e", 0, 0.5, 0.5], ["Fe", "2f", 0, 0.5, 0], ["Fe", "8r", 0.2495, 0.2495, 0.2445], ["Rh", "1b", 0, 0, 0.5], ["Ir", "1d", 0.5, 0.5, 0.5]], "relaxed_in": "r²SCAN", "starting_structure": "a calculated one from the Alexandria database"}, "values": {"plasma_frequency_eV": 5.11, "rms_fermi_velocity_1e5_m_per_s": 4.33, "resistivity_times_mean_free_path_1e-16_ohm_m2": 10.9, "lowest_plasma_frequency_eV": 5.07, "highest_plasma_frequency_eV": 5.2, "resistivity_times_mean_free_path_along_best_axis_1e-16_ohm_m2": 10.6, "resistivity_times_mean_free_path_along_worst_axis_1e-16_ohm_m2": 11.0, "spin_polarisation_of_current_percent": 40}, "ground_state": {"method": "r²SCAN", "program": "dft", "energy_above_hull_meV_per_atom": 5, "magnetic_order": "ferromagnetic"}, "notes_on_the_results": {"notes": ["The plasma frequency is 5.07 eV in the ab plane and 5.20 along c, with a root mean square of 5.11.", "The resistivity times λ is 11.0 × 10⁻¹⁶ Ω m² in the ab plane and 10.6 along c, with a harmonic mean of 10.9.", "The mean plasma frequency is 4.28 eV for the majority spin and 2.80 eV for the minority spin, which add in squares. In these sums the two spins have 0.12 and 0.53 states per eV and atom, with root-mean-square velocities of 8.42 and 2.63 × 10⁵ m/s. With one relaxation time, the current's spin polarisation is 40%, in favour of the majority spin."]}, "run_times": {"this_property": ["r²SCAN single point with band energies, 8 runs (16 atoms, 1,024 k-points, spin-polarised): from 30 s (bands at 48 k-points) to 67 s (bands at 160 k-points) on 16 vCPUs (AMD EPYC), summing to 7.0 min.", "BoltzTraP2, band interpolation and Boltzmann transport, 3 runs (16 atoms, 33 bands): from 21 s (252 irreducible k-points) to 25 s (115 irreducible k-points) on 4 vCPUs (Intel Xeon), summing to 68 s.", "Together these used 1.9 vCPU-hours."]}}